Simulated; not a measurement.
{"step": "CH3CNC* → CH3C* + CN*", "face": "δ-Ni₂Si(100)", "about": "Part of a network of reactions for the thermal atomic layer deposition of Ni2Si on itself. The slab was cut from the crystal at rev-vdW-DF2's lattice (a = 5.016, b = 3.715, c = 7.040 Å), and is 6.9 Å thick, with its lowest 44% of atoms held and Ni outermost. In rev-vdW-DF2 it had the lowest surface energy, by only 1 to 3%, of 57 endings of 9 low-index faces that aren't polar, each in its smallest cell, at chemical potentials midway between those of the film's equilibria with its two neighbouring solids. In rev-vdW-DF2's tests of this slab with Cl, CO and an adatom, a finer k-mesh than the energies' moved an energy of adsorption by up to 0.007 eV (0.5%), a wider cell (where the site was the same) by 0.009 eV (0.7%), and more held layers by 0.07 eV (5.0%), where the percentages are of those energies' mean size. The film is taken to be this form of the crystal, though it may grow in another, or be amorphous.", "method": "Plane-wave PAW DFT in our DFT code. rev-vdW-DF2 made the structures and vibrations, from starts that learned potentials proposed, and r²SCAN+rVV10, optB88-vdW and RPBE are single points on those structures. optB88-vdW is close kin to rev-vdW-DF2, so their agreement shows little, and RPBE has no dispersion, so it binds large fragments too weakly. A star marks what is adsorbed. Each fragment is alone in its cell on a clean face, where a film that grows is crowded and rough. Energies are electronic, with no zero-point energy unless they say so. The slab is Ni48Si24, with its lowest 32 atoms held, in a cell of 1.05 nm² by 22.5 Å, with a dipole correction. Its k-mesh is 2×2 shifted for structures and 3×3 for energies, which are extrapolated from a Gaussian smearing of 0.2 eV. Each energy had a search for lower electronic states. rev-vdW-DF2's also tested for a magnet, and the other methods have spin only where it found one. Wavenumbers are with the slab held still, so by the reduced mass the stretch of a bond to one of its atoms is too low, by up to about half where that atom is much the lighter. Reactants and products are each at their lowest found, and apart, from runs that aren't among those timed here. Atoms count as bonded within 1.22 times the sum of their covalent radii plus 0.1 Å, and hollows of different stacking aren't told apart.", "search": "The learned potential PET-MAD began 18 scans and 40 guesses with the bonds half made, and refined the lowest, which it also tried at 24 other places. Another learned potential climbed from 32 copies of the lowest tops. DFT tried 3 of the lowest paths, and a lower one may exist. Moves between sites and conformers are taken to be faster than the step. One calculator jumped between all these structures, which is the likely cause of any warning on its trajectory's energy.", "known_errors": ["Against 15 barriers of small molecules on Ru, Rh, Ir and NiAl, derived from measurements (three are those of functionals that match molecular beams, one of them RPBE), the mean absolute error was 0.41 eV (46% of the mean size) in rev-vdW-DF2, 0.50 (55%) in r²SCAN+rVV10, 0.35 (39%) in optB88-vdW and 0.16 (18%) in RPBE. On average rev-vdW-DF2 put the 7 from the gas 0.56 eV (77%) too low, the 5 splittings on the surface 0.29 eV (31%) too low and the 3 recombinations 0.28 eV (22%) too high. In rev-vdW-DF2, 29 differences between them of over 0.2 eV (0.87 on average) were 58% off, and 86% had the right sign. So rev-vdW-DF2 missed our pass mark (0.2 eV and 25%, with differences under 50% off and 85% right in sign). RPBE met it. Trends between faces are barely tested. No measured case had a halogen, a precursor or a large ligand, or was on Mo or a silicide.", "A random 162 steps were searched again on PET-MAD alone, about three times as hard and from another seed. In rev-vdW-DF2 its top was over 0.1 eV lower (about 14% of a typical barrier) in 24, and that much higher in 11. Only 10 of the lower ones were converged saddles that lead to the products, and those were at most 0.5 eV lower.", "As a test of the program alone, VASP made r²SCAN+rVV10 single points on the same structures for 1099 steps of smaller fragments without spin. Its barriers differed from our DFT code's by a mean 0.004 eV (0.6% of their mean size), and by at most 0.03."], "outcome": "The top is a saddle that was converged on DFT's forces, with a negative curvature along its mode. DFT relaxations from its two sides gave the structures before and after it. Those could stop at 0.05 eV/Å, so either may be a shelf and no true minimum.", "top_above_the_reactants_eV": {"rev-vdW-DF2": 0.72, "r²SCAN+rVV10": 0.72, "optB88-vdW": 0.64, "RPBE": 0.74, "range": "0.10 eV, 14% of their mean size (0.08 eV without RPBE)"}, "reaction_energy_eV": {"rev-vdW-DF2": -0.39, "r²SCAN+rVV10": -0.53, "optB88-vdW": -0.41, "RPBE": -0.36, "range": "0.17 eV, 40% of their mean size (0.14 eV without RPBE)", "signs": "agree"}, "rates": {"about": "By transition-state theory, at kT/h over the highest in free energy of the top and the two sides, with no tunnelling, diffusion or count of equivalent paths. Where two fragments meet, a constant is per site, and is to be multiplied by both coverages. The adsorbate's atoms vibrate harmonically on a rigid slab, with imaginary modes and those under 50 cm⁻¹ raised to that, which understates the entropy of what is loosely bound.", "°C": [200, 300, 400], "forward": {"rev-vdW-DF2_zero_point_change_to_the_top_eV": -0.05, "rev-vdW-DF2_prefactor_over_the_top_at_300_°C_per_s": "1.1e+13", "log10_rate_constant_per_s": {"rev-vdW-DF2": [5.8, 7.1, 8.0], "r²SCAN+rVV10": [5.8, 7.1, 8.1], "optB88-vdW": [6.7, 7.9, 8.7], "RPBE": [5.6, 7.0, 7.9], "range": [1.1, 0.9, 0.8], "range_without_RPBE": [0.9, 0.8, 0.7]}}, "backward": {"rev-vdW-DF2_zero_point_change_to_the_top_eV": 0.02, "rev-vdW-DF2_prefactor_over_the_top_at_300_°C_per_s": "5.5e+12", "log10_rate_constant_per_s": {"rev-vdW-DF2": [0.7, 2.8, 4.3], "r²SCAN+rVV10": [-0.8, 1.6, 3.3], "optB88-vdW": [1.5, 3.5, 4.8], "RPBE": [0.9, 3.0, 4.4], "range": [2.3, 1.9, 1.5], "range_without_RPBE": [2.3, 1.9, 1.5]}}}, "in_rev-vdW-DF2": {"apart": {"CH3CNC*": "C to 3 Ni and 1 Si; N to 1 Ni; C to 1 Ni and 1 Si", "CH3C*": "C to 3 Ni and 1 Si; C to 1 Ni", "CN*": "C to 1 Ni; N to 1 Ni"}, "along_the_path": {"before": {"eV_against_the_top_on_the_structures_mesh": -0.71, "parting_N2–C3_Å": 1.4, "bonded": "C to 1 Ni; N to 1 Ni; C to 1 Ni and 1 Si"}, "top": {"eV_against_the_top_on_the_structures_mesh": 0.0, "parting_N2–C3_Å": 1.93, "bonded": "C to 1 Ni; N to 1 Ni; C to 1 Ni and 1 Si"}, "after": {"eV_against_the_top_on_the_structures_mesh": -0.69, "parting_N2–C3_Å": 2.81, "bonded": "C to 1 Ni; N to 1 Ni; C to 2 Ni and 1 Si"}}, "at_the_top": {"bonds_to_the_slab_Å": {"C1–Ni(s)": [1.8], "N2–Ni(s)": [2.02], "C3–Si(s)": [1.85], "C3–Ni(s)": [1.86]}, "own_bonds_Å": {"C1–N2": 1.21, "C3–C4": 1.49, "C4–H5": 1.1, "C4–H6": 1.1, "C4–H7": 1.1}, "bader_charge_e": -1.19, "bader_charges_e": {"C1": 0.6, "N2": -1.19, "C3": -0.75, "C4": 0.06, "H5": 0.03, "H6": 0.04, "H7": 0.03}, "work_function_eV": {"clean": 4.95, "with_it": 4.88}, "d_band_centre_of_the_bonded_atoms_when_clean_eV": -1.33, "largest_move_of_a_slab_atom_Å": 0.36, "wavenumbers_cm-1": "386i 118 159 202 238 266 330 375 386 456 519 947 1001 1131 1334 1388 1414 1755 2923 2985 3004", "structure_Å": "C1 0.00 0.00 1.19; N2 0.66 -0.90 1.67; C3 1.08 -2.61 0.90; C4 1.32 -3.43 2.12; H5 2.18 -3.07 2.70; H6 0.43 -3.45 2.77; H7 1.52 -4.47 1.80; Ni(s) -0.81 1.17 0.08; Ni(s) 1.92 -1.16 0.12; Si(s) 0.14 -2.95 -0.66"}}, "run_times": ["a search for a fragment's poses with the learned potential PET-MAD (79 atoms): 530 s on 16 vCPUs (AMD EPYC).", "a search for a step's saddles with the learned potential PET-MAD (79 atoms): 619 s on 16 vCPUs (AMD EPYC).", "rev-vdW-DF2 search for a saddle and its ends in our DFT code, with the learned potential PET-MAD choosing the steps, 2 runs (79 atoms): 313 to 1,086 s each on 16 vCPUs (Intel Xeon).", "rev-vdW-DF2 relaxation of a slab in our DFT code (72 atoms): 23 s on 16 vCPUs (AMD EPYC).", "rev-vdW-DF2 single point on a slab in our DFT code, with a search for lower electronic states, 3 runs (72 to 79 atoms): 21 to 225 s each on 16 vCPUs (AMD EPYC).", "r²SCAN+rVV10 single point on a slab in our DFT code, with a search for lower electronic states, 2 runs (72 to 79 atoms): 89 to 132 s each on 16 vCPUs (AMD EPYC).", "optB88-vdW single point on a slab in our DFT code, with a search for lower electronic states, 2 runs (72 to 79 atoms): 32 to 41 s each on 16 vCPUs (AMD EPYC).", "RPBE single point on a slab in our DFT code, with a search for lower electronic states, 2 runs (72 to 79 atoms): 26 to 49 s each on 16 vCPUs (AMD EPYC, Intel Xeon).", "searches for saddles and their ends with a learned potential, and not DFT (79 atoms): 15 s on one shared H100.", "rev-vdW-DF2 force constants of an adsorbate by finite differences in our DFT code, 2 runs (79 atoms): 336 to 342 s each on 16 vCPUs (AMD EPYC, Intel Xeon)."]}